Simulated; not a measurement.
{"formula": "La9ScSn2", "space_group": "P4/mmm", "property": "magnetic moments under pressure", "method": {"name": "r²SCAN, from cells of slightly less and more volume with the shape and atoms relaxed, at 0 K", "program": "dft", "known_error": "In our tests of r²SCAN on three strongly magnetic metals, the net moment's fall with pressure was within 12% of the measured one in two of them, but three times too small in YFe₂, and in 29 crystals whose d ln m/d ln V was 1 or more, another meta-GGA found no magnetic order in half, and typically differed by a factor of two in the rest."}, "notes": ["The values leave out spin–orbit coupling."], "caution": "The crystal's structure or ground state is in some doubt; see the notes after the results.", "values": {"log_moment_slope_with_log_volume": 6.43, "hydrostatic_bulk_modulus_GPa": 35.0}, "structure": {"cell": {"a": 5.075, "c": 15.405}, "sites": [["La", "1a", 0, 0, 0], ["La", "2e", 0, 0.5, 0.5], ["La", "2g", 0, 0, 0.3331], ["La", "4i", 0, 0.5, 0.1707], ["Sc", "1c", 0.5, 0.5, 0], ["Sn", "2h", 0.5, 0.5, 0.3368]], "relaxed_in": "r²SCAN", "starting_structure": "a calculated one from the Alexandria database"}, "ground_state": {"method": "r²SCAN", "program": "dft", "energy_above_hull_meV_per_atom": 44, "magnetic_order": "antiferromagnetic"}, "notes_on_the_results": {"notes": ["With 2% less and more volume (steps of 0.02 in ln V), and the shape and atoms relaxed, in the same magnetic order, the pressure changes by +0.73 and −0.67 GPa, which is a bulk modulus of 35.0 GPa. Each 1% of volume changes a by 0.35% and c by 0.30%.", "The integral of the spin density's size, which is 0.39 μB per atom, changes by −12.74% when squeezed and by +13.00% when stretched, so d ln m/d ln V is 6.43.", "The remaining notes are on the crystal's structure and ground state.", "DFT often gives a metal weak moments that the real one lacks, so this one's may not be real."]}, "run_times": {"this_property": ["r²SCAN relaxation in a fixed cell, 5 runs (24 atoms, 128 k-points, spin-polarised): from 3.4 min (2 steps) to 9.2 min (3 steps) on 16 vCPUs, summing to 26 min."]}}